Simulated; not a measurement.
{"formula": "ScFe10Si2", "space_group": "Immm", "property": "orbital make-up of the electronic states", "method": {"name": "r²SCAN, with Löwdin's projections of the states", "program": "our DFT code", "known_error": "In our tests on 61 crystals, our DFT code and VASP agreed within 0.05 eV on a centre and 1 point on a share nine times in ten, but another choice of orbitals often changes a share by 10 to 60% of itself, and typically moves a centre by 0.1 eV, or by 0.3 for an early metal's d and 0.7 for a metal's p."}, "notes": ["Our DFT code projects the states on free atoms' orbitals, made orthogonal by Löwdin's method, and our own script averages over energy, so counts and shares are approximate.", "A shell's centre is the mean energy of the middle 80% of its filled states, over all its element's atoms, and its marks are the means around their 10% and 90% points. Its count includes its share of the bonds, so a formally empty shell has one too.", "Energies are from the Fermi level, and states are counted down to −12 eV, or −17 for Sc 3d and Si 3p. A shell may have gaps between its marks, so its centre is a mean and needn't be a level. Weight in a distant band can pull a mark far out, and the centre too.", "Densities of states are of both spins, and are converged to about 5%, except beside narrow peaks and in dips. Those at the Fermi level are averaged over about 0.1 eV, so beside a steep edge they take in its tail.", "The rest of the states lies in shells that aren't named, such as most elements' outer s, or in no orbital, as between the atoms. Most metals' empty p shells aren't projected on, so their neighbours' counts and shares take in part of that weight.", "The d shell of Sc is wide enough to take in part of the neighbours' states, so its weight in the filled states and at the Fermi level can be too high.", "The remaining notes are on the crystal's structure and ground state.", "r²SCAN puts the magnetic metals Cr, Fe and Co too low in energy beside many of their compounds, so one that has been made can seem unstable, most of all where that element is among its competing phases.", "r²SCAN can give a metal moments that are too large, or that the real one lacks, and can choose the wrong order."], "values": {"filled_shells": {"Sc 3d": {"electrons_per_atom": 2.0, "centre_eV": -2.07, "lower_mark_eV": -5.3, "upper_mark_eV": -0.3}, "Fe 3d": {"electrons_per_atom": 6.8, "centre_eV": -2.54, "lower_mark_eV": -4.6, "upper_mark_eV": -0.8}, "Si 3p": {"electrons_per_atom": 3.3, "centre_eV": -4.37, "lower_mark_eV": -6.4, "upper_mark_eV": -1.4}}, "states_at_the_fermi_level_per_eV_per_atom": 0.54, "mean_states_per_eV_per_atom_in_ranges_from_the_fermi_level": {"−1.5 to 0 eV": 1.07, "−0.3 to 0 eV": 0.62, "0 to 0.3 eV": 0.51, "0 to 1.5 eV": 0.66}, "shares_at_the_fermi_level_percent": {"Fe 3d": 70, "Si 3p": 9, "Sc 3d": 7, "the rest": 14}, "states_at_the_fermi_level_per_eV_per_atom_of_its_element": {"Sc 3d": 0.5, "Fe 3d": 0.5, "Si 3p": 0.32}}, "structure": {"cell": {"a": 4.756, "b": 8.227, "c": 8.303}, "sites": [["Sc", "2a", 0, 0, 0], ["Fe", "4g", 0, 0.3523, 0], ["Fe", "4h", 0, 0.2964, 0.5], ["Fe", "4i", 0, 0, 0.3581], ["Fe", "8k", 0.25, 0.25, 0.25], ["Si", "4j", 0.5, 0, 0.2291]], "relaxed_in": "r²SCAN", "starting_structure": "a calculated one from the Materials Project"}, "ground_state": {"method": "r²SCAN", "program": "our DFT code", "energy_above_hull_meV_per_atom": 31, "magnetic_order": "ferromagnetic"}, "notes_on_the_results": {"notes": ["Within 1.5 eV of the Fermi level the density of states, per eV and atom and averaged over about 0.1 eV, is highest (1.68) at −1.15 eV. Within 1.5 eV of the Fermi level it is lowest (0.40) at +0.35 eV."]}, "run_times": {"this_property": ["Our DFT code, r²SCAN single point with density of states (13 atoms, 9×9×9 k-mesh, 16×16×16 k-mesh for the density of states, spin-polarised): 2.6 min on 16 vCPUs (AMD EPYC)."]}}